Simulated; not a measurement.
{"formula": "CsKCdF4", "space_group": "I4mm", "property": "orbital make-up of the electronic states", "method": {"name": "r²SCAN, with Löwdin's projections of the states", "program": "our DFT code", "known_error": "In our tests on 61 crystals, our DFT code and VASP agreed within 0.05 eV on a centre and 1 point on a share nine times in ten, but another choice of orbitals often changes a share by 10 to 60% of itself, and typically moves a centre by 0.1 eV, or by 0.3 for an early metal's d and 0.7 for a metal's p."}, "notes": ["Our DFT code projects the states on free atoms' orbitals, made orthogonal by Löwdin's method, and our own script averages over energy, so counts and shares are approximate.", "A shell's centre is the mean energy of the middle 80% of its filled states, over all its element's atoms, and its marks are the means around their 10% and 90% points. Its count includes its share of the bonds, so a formally empty shell has one too.", "What a shell has below the lowest energy that is counted, as in the 2s bands of N, O and F, is left out, so its count can be short.", "In our tests against measurement (in arXiv:1505.05245 and arXiv:2007.11150), r²SCAN put the d states of Zn and Cd 1.6 to 3.2 eV too high.", "The shares of the highest filled and the lowest empty state are means over any states that are degenerate with them. Those within 0.3 eV can differ, since a flatter band nearby can outweigh that state.", "The empty d shell of Cs isn't projected on, so the other atoms' shares take in part of that weight.", "These states are calculated without spin–orbit coupling, which would split Cs 5p.", "The remaining notes are on the crystal's structure and ground state.", "The gap of a halide in r²SCAN is typically 25 to 35% too narrow, by our tests."], "caution": "Some of these results are doubtful; see the notes after them.", "structure": {"cell": {"a": 4.428, "c": 14.052}, "sites": [["Cs", "2a", 0, 0, 0], ["K", "2a", 0, 0, 0.2879], ["Cd", "2a", 0, 0, 0.6475], ["F", "2a", 0, 0, 0.4888], ["F", "2a", 0, 0, 0.8034], ["F", "4b", 0, 0.5, 0.1574]], "relaxed_in": "r²SCAN", "starting_structure": "a calculated one from the Alexandria database"}, "values": {"filled_shells": {"Cs 5p": {"electrons_per_atom": 5.9, "centre_eV": -5.4, "lower_mark_eV": -5.8, "upper_mark_eV": -4.1}, "K 3p": {"electrons_per_atom": 6.0, "centre_eV": -10.98, "lower_mark_eV": -11.0, "upper_mark_eV": -11.0}, "Cd 4d": {"electrons_per_atom": 9.9, "centre_eV": -5.06, "lower_mark_eV": -5.9, "upper_mark_eV": -2.6}, "F 2p": {"electrons_per_atom": 5.8, "centre_eV": -1.56, "lower_mark_eV": -3.8, "upper_mark_eV": -0.7}}, "shares_within_0.3_eV_of_the_valence_band_top_percent": {"F 2p": 78, "Cd 4d": 19, "the rest": 3}, "shares_within_0.3_eV_of_the_conduction_band_bottom_percent": {"F 2p": 6, "the rest": 94}, "shares_of_the_highest_filled_state_percent": {"F 2p": 73, "Cd 4d": 27}, "shares_of_the_lowest_empty_state_percent": {"F 2p": 4, "the rest": 96}}, "ground_state": {"method": "r²SCAN", "program": "our DFT code", "energy_above_hull_meV_per_atom": 32, "magnetic_order": "none"}, "notes_on_the_results": {"notes": ["Energies are from the valence-band top, and states are counted down to −12 eV, or −17 for Cs 5p, K 3p and Cd 4d. A shell may have gaps between its marks, so its centre is a mean and needn't be a level. Weight in a distant band can pull a mark far out, and the centre too.", "The highest energy at which Cs 5p holds most of the states is −5.35 eV, with no empty range between that and the next filled states. The highest energy at which K 3p holds most of the states is −10.95 eV, and the next band begins 4.65 eV above that.", "The rest of the states lies in shells that aren't named, such as most elements' outer s, or in no orbital, as between the atoms. At the conduction-band bottom it is so large that the named shells are a poor description. Most metals' empty p shells aren't projected on, so their neighbours' counts and shares take in part of that weight."]}, "run_times": {"this_property": ["Our DFT code, r²SCAN single point with density of states (7 atoms, 6×6×6 k-mesh, 13×13×13 k-mesh for the density of states): 21 s on 16 vCPUs (Intel Xeon)."]}}